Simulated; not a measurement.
{"formula": "BaCdPoO", "space_group": "P6_3mc", "property": "spin–orbit splittings at the band edges", "method": {"name": "r²SCAN with spin–orbit coupling", "program": "dft", "known_error": "In our tests on 11 semiconductors with no atom heavier than tellurium, r²SCAN's split-off energies were typically 5% under the measured ones (in Carrier and Wei, arXiv:cond-mat/0403409), while its gaps are usually too narrow, and its spin splittings have had only one test against measurement (Sakano et al., arXiv:1205.3005)."}, "notes": ["The bands, and so the gap, were made self-consistent with spin–orbit coupling, with no atom moved.", "Coordinates of k are in the reciprocal axes of the conventional cell.", "The remaining notes are on the crystal's structure and ground state.", "Nearly all the compounds of Po from which the hull is built are copies of like elements' compounds, so a missing competing phase is likelier than usual.", "The ground state's two gaps alone don't show whether spin–orbit coupling has inverted the bands.", "Without spin–orbit coupling, the gap in r²SCAN+rVV10 of a compound of Pb, Bi or Po can be far wider than the real one, as it is in PbTe and Bi₂Te₃.", "With spin–orbit coupling a gap in r²SCAN+rVV10 is usually too narrow, unless the bands are inverted, so it needn't be nearer the real one than the gap without."], "caution": "Some of these results are doubtful; see the notes after them.", "structure": {"cell": {"a": 4.485, "c": 13.328}, "sites": [["Ba", "2b", "1/3", "2/3", 0], ["Cd", "2a", 0, 0, 0.1988], ["Po", "2b", "1/3", "2/3", 0.2942], ["O", "2a", 0, 0, 0.0395]], "relaxed_in": "r²SCAN+rVV10", "starting_structure": "a guess, made by putting other elements into another crystal's structure, with its cell estimated from like compounds, by learned potentials and a fit to DFT's volumes"}, "values": {"r²SCAN_gap_without_the_coupling_eV": 1.27, "r²SCAN_gap_with_the_coupling_eV": 0.6, "valence_top_at": "Γ", "conduction_bottom_at": "near k = (0.01, 0, 0)", "valence_spin_splitting_meV": 0, "valence_spin_splitting_coefficient_α_eV_Å": "under 0.05", "conduction_spin_splitting_meV": 67, "conduction_spin_splitting_coefficient_α_eV_Å": 1.7}, "ground_state": {"method": "r²SCAN+rVV10", "program": "dft", "energy_above_hull_meV_per_atom": 0, "magnetic_order": "none"}, "notes_on_the_results": {"notes": ["In so narrow a gap the coupling may have inverted the bands, which this calculation doesn't check.", "Without the coupling, neither edge is a threefold level that lies clear of the other bands, so no split-off energy is given.", "Spins at the valence edge: the band's two branches lie within 1 meV of each other. Near Γ they have no splitting that is linear in k, or one with a coefficient under 0.05 eV Å.", "Spins at the conduction edge: the band's two branches lie 67 meV apart. The edge lies 0.020 Å⁻¹ from Γ, where time reversal makes them meet, and 18 meV lower than the band there. Near Γ they part by 2αk, with a linear coefficient α of 1.74 eV Å across [0 0 1] and next to nothing along it. The spins circle round the point at right angles to k, in Rashba's pattern. Their component along any one axis makes up at most 50% of their squared length, with each direction of k weighted by its splitting squared. Rashba's pattern makes up 100% of the spins' squared length, with the same weights."]}, "run_times": {"this_property": ["r²SCAN single point, 2 runs (8 atoms): 10 s (50 k-points) and 19 s (243 k-points) on 4 vCPUs (Intel Xeon).", "r²SCAN single point with band energies, 2 runs (8 atoms, 50 k-points): 10 s (bands at 3 k-points) and 29 s (bands at 45 k-points) on 4 vCPUs (Intel Xeon).", "r²SCAN+SOC single point with band energies (8 atoms, 50 k-points, with a search for the band edges over many further k-points): 1.9 min on 16 vCPUs (Intel Xeon).", "Together these used 34 vCPU-minutes."]}}